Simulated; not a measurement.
{"series": "X–H + H′₂ → X–H′ + HH′ (X is the site's own atom), at the dangling bond that H109 leaves in a stack of SiO₂ on relaxed Si₀.₇₅Ge₀.₂₅(001), and in stacks of the same bonding, by the channel's share of Ge", "what_changes": "the channel's share of Ge", "about": "These values are gathered from the members' own records, and the series may have further members that aren't given here. A pair of members is compared in the methods that have both. The methods disagree on it if two put it in opposite orders, each by more than any stated margin, and it's otherwise too close to tell if one is within that margin. Signs are counted likewise. A percentage is null where the mean size is within the margin. Agreement between methods doesn't show that they're right.", "quantities": [{"quantity": "the barrier from the start, in eV", "methods_and_checks": [{"for": ["50%: a dangling bond on Ge, backed by two Si and one Ge, with Si₀.₅Ge₀.₅"], "about": "Plane-wave PAW DFT, with waves that fade out about a cutoff of 510 eV and end at 561, the one k-point (¼, ¼, ¼) and 0.01 eV of Gaussian smearing. A learned potential proposed each route, and r²SCAN and HSE06 each relaxed its ends and its elastic band, unless a member's note says otherwise. The other hybrids are single points on HSE06's path, and the other functionals on r²SCAN's. Each member has its own lowest route, so the partner atoms can differ, as well as what the series changes. A route has a start and an end. Each is this route's own local minimum, with the reactants or the products side by side, and their lowest form can lie well under it. Against 10 measured activation energies of H₂'s reaction with dangling bonds and of the H's loss, with zero-point terms, HSE06 was 0.35 eV off on average (16% of their size). That missed our marks, but beat predicting no change between like cases. The others' mean misses were: HISS 0.36 eV (17%), r²SCAN 0.39 eV (18%). At the Si and Ge of a channel, its barriers counted from H₂ in the gas were on average 0.33 eV too low (21%), and its energies to free an H atom 0.48 eV too high (18%). Some of the measured barriers count from H₂ dissolved in the oxide, which could move that first error by 0.1 eV (6%) either way. Those are all in Si, SiGe, SiC or SiO₂, and no other material's, passivant's or step's energy was checked."}, {"for": ["75%: a dangling bond on Ge, backed by two Ge and one Si, with Si₀.₂₅Ge₀.₇₅"], "about": "Plane-wave PAW DFT, with waves that fade out about a cutoff of 510 eV and end at 561, the one k-point (¼, ¼, ¼) and 0.01 eV of Gaussian smearing. A learned potential proposed each route, and r²SCAN and HSE06 each relaxed its ends and its elastic band, unless a member's note says otherwise. The other hybrids are single points on HSE06's path, and the other functionals on r²SCAN's. Each member has its own lowest route, so the partner atoms can differ, as well as what the series changes. A route has a start and an end. Each is this route's own local minimum, with the reactants or the products side by side, and their lowest form can lie well under it. Against 10 measured activation energies of H₂'s reaction with dangling bonds and of the H's loss, with zero-point terms, HSE06 was 0.35 eV off on average (16% of their size). That missed our marks, but beat predicting no change between like cases. The others' mean misses were: HISS 0.36 eV (17%), r²SCAN 0.39 eV (18%). At the Si and Ge of a channel, its barriers counted from H₂ in the gas were on average 0.33 eV too low (21%), and its energies to free an H atom 0.48 eV too high (18%). Some of the measured barriers count from H₂ dissolved in the oxide, which could move that first error by 0.1 eV (6%) either way. Those are all in Si, SiGe, SiC or SiO₂, and no other material's, passivant's or step's energy was checked. On SiO₂ on relaxed Si₀.₂₅Ge₀.₇₅(001): The alloy's order has two planes of pure Ge and two of half Ge in turn, which a trend with depth will follow."}], "members": [{"member": "50%: a dangling bond on Ge, backed by two Si and one Ge, with Si₀.₅Ge₀.₅", "HSE06": 2.2, "HISS": 2.51, "r²SCAN": 2.17, "r²SCAN+rVV10": 2.14, "RPBE": 1.92}, {"member": "75%: a dangling bond on Ge, backed by two Ge and one Si, with Si₀.₂₅Ge₀.₇₅", "HSE06": 2.96, "HISS": 3.18, "r²SCAN": 2.92, "r²SCAN+rVV10": 2.91, "RPBE": 2.82}], "agreement": {"margin": 0.05, "all methods": {"on_each_member's_sign": {"agree": 2, "disagree": 0}, "on_each_pair's_order": {"agree": 1, "disagree": 0}}, "HISS against HSE06": {"on_each_member's_sign": {"agree": 2, "disagree": 0}, "on_each_pair's_order": {"agree": 1, "disagree": 0}, "mean_difference": 0.265, "mean_absolute_difference_as_percent_of_the_mean_size": 10.3, "mean_absolute_difference_in_changes_between_members_as_percent_of_their_mean_size": 11.8}, "r²SCAN against HSE06": {"on_each_member's_sign": {"agree": 2, "disagree": 0}, "on_each_pair's_order": {"agree": 1, "disagree": 0}, "mean_difference": -0.035, "mean_absolute_difference_as_percent_of_the_mean_size": 1.4, "mean_absolute_difference_in_changes_between_members_as_percent_of_their_mean_size": 1.3}, "r²SCAN+rVV10 against HSE06": {"on_each_member's_sign": {"agree": 2, "disagree": 0}, "on_each_pair's_order": {"agree": 1, "disagree": 0}, "mean_difference": -0.055, "mean_absolute_difference_as_percent_of_the_mean_size": 2.1, "mean_absolute_difference_in_changes_between_members_as_percent_of_their_mean_size": 1.3}, "RPBE against HSE06": {"on_each_member's_sign": {"agree": 2, "disagree": 0}, "on_each_pair's_order": {"agree": 1, "disagree": 0}, "mean_difference": -0.21, "mean_absolute_difference_as_percent_of_the_mean_size": 8.1, "mean_absolute_difference_in_changes_between_members_as_percent_of_their_mean_size": 18.4}}}, {"quantity": "the reverse barrier, in eV", "methods_and_checks": [{"for": ["50%: a dangling bond on Ge, backed by two Si and one Ge, with Si₀.₅Ge₀.₅"], "about": "Plane-wave PAW DFT, with waves that fade out about a cutoff of 510 eV and end at 561, the one k-point (¼, ¼, ¼) and 0.01 eV of Gaussian smearing. A learned potential proposed each route, and r²SCAN and HSE06 each relaxed its ends and its elastic band, unless a member's note says otherwise. The other hybrids are single points on HSE06's path, and the other functionals on r²SCAN's. Each member has its own lowest route, so the partner atoms can differ, as well as what the series changes. A route has a start and an end. Each is this route's own local minimum, with the reactants or the products side by side, and their lowest form can lie well under it. Against 10 measured activation energies of H₂'s reaction with dangling bonds and of the H's loss, with zero-point terms, HSE06 was 0.35 eV off on average (16% of their size). That missed our marks, but beat predicting no change between like cases. The others' mean misses were: HISS 0.36 eV (17%), r²SCAN 0.39 eV (18%). At the Si and Ge of a channel, its barriers counted from H₂ in the gas were on average 0.33 eV too low (21%), and its energies to free an H atom 0.48 eV too high (18%). Some of the measured barriers count from H₂ dissolved in the oxide, which could move that first error by 0.1 eV (6%) either way. Those are all in Si, SiGe, SiC or SiO₂, and no other material's, passivant's or step's energy was checked."}, {"for": ["75%: a dangling bond on Ge, backed by two Ge and one Si, with Si₀.₂₅Ge₀.₇₅"], "about": "Plane-wave PAW DFT, with waves that fade out about a cutoff of 510 eV and end at 561, the one k-point (¼, ¼, ¼) and 0.01 eV of Gaussian smearing. A learned potential proposed each route, and r²SCAN and HSE06 each relaxed its ends and its elastic band, unless a member's note says otherwise. The other hybrids are single points on HSE06's path, and the other functionals on r²SCAN's. Each member has its own lowest route, so the partner atoms can differ, as well as what the series changes. A route has a start and an end. Each is this route's own local minimum, with the reactants or the products side by side, and their lowest form can lie well under it. Against 10 measured activation energies of H₂'s reaction with dangling bonds and of the H's loss, with zero-point terms, HSE06 was 0.35 eV off on average (16% of their size). That missed our marks, but beat predicting no change between like cases. The others' mean misses were: HISS 0.36 eV (17%), r²SCAN 0.39 eV (18%). At the Si and Ge of a channel, its barriers counted from H₂ in the gas were on average 0.33 eV too low (21%), and its energies to free an H atom 0.48 eV too high (18%). Some of the measured barriers count from H₂ dissolved in the oxide, which could move that first error by 0.1 eV (6%) either way. Those are all in Si, SiGe, SiC or SiO₂, and no other material's, passivant's or step's energy was checked. On SiO₂ on relaxed Si₀.₂₅Ge₀.₇₅(001): The alloy's order has two planes of pure Ge and two of half Ge in turn, which a trend with depth will follow."}], "members": [{"member": "50%: a dangling bond on Ge, backed by two Si and one Ge, with Si₀.₅Ge₀.₅", "HSE06": 2.2, "HISS": 2.52, "r²SCAN": 2.17, "r²SCAN+rVV10": 2.14, "RPBE": 1.91}, {"member": "75%: a dangling bond on Ge, backed by two Ge and one Si, with Si₀.₂₅Ge₀.₇₅", "HSE06": 2.27, "HISS": 2.52, "r²SCAN": 2.25, "r²SCAN+rVV10": 2.24, "RPBE": 2.01}], "agreement": {"margin": 0.05, "all methods": {"on_each_member's_sign": {"agree": 2, "disagree": 0}, "on_each_pair's_order": {"agree": 0, "disagree": 0, "too_close_to_tell": 1}}, "HISS against HSE06": {"on_each_member's_sign": {"agree": 2, "disagree": 0}, "on_each_pair's_order": {"agree": 0, "disagree": 0, "too_close_to_tell": 1}, "mean_difference": 0.285, "mean_absolute_difference_as_percent_of_the_mean_size": 12.8, "mean_absolute_difference_in_changes_between_members_as_percent_of_their_mean_size": 100.0}, "r²SCAN against HSE06": {"on_each_member's_sign": {"agree": 2, "disagree": 0}, "on_each_pair's_order": {"agree": 1, "disagree": 0}, "mean_difference": -0.025, "mean_absolute_difference_as_percent_of_the_mean_size": 1.1, "mean_absolute_difference_in_changes_between_members_as_percent_of_their_mean_size": 14.3}, "r²SCAN+rVV10 against HSE06": {"on_each_member's_sign": {"agree": 2, "disagree": 0}, "on_each_pair's_order": {"agree": 1, "disagree": 0}, "mean_difference": -0.045, "mean_absolute_difference_as_percent_of_the_mean_size": 2.0, "mean_absolute_difference_in_changes_between_members_as_percent_of_their_mean_size": 42.9}, "RPBE against HSE06": {"on_each_member's_sign": {"agree": 2, "disagree": 0}, "on_each_pair's_order": {"agree": 1, "disagree": 0}, "mean_difference": -0.275, "mean_absolute_difference_as_percent_of_the_mean_size": 12.3, "mean_absolute_difference_in_changes_between_members_as_percent_of_their_mean_size": 42.9}}}, {"quantity": "the reaction energy, in eV", "methods_and_checks": [{"for": ["50%: a dangling bond on Ge, backed by two Si and one Ge, with Si₀.₅Ge₀.₅"], "about": "Plane-wave PAW DFT, with waves that fade out about a cutoff of 510 eV and end at 561, the one k-point (¼, ¼, ¼) and 0.01 eV of Gaussian smearing. A learned potential proposed each route, and r²SCAN and HSE06 each relaxed its ends and its elastic band, unless a member's note says otherwise. The other hybrids are single points on HSE06's path, and the other functionals on r²SCAN's. Each member has its own lowest route, so the partner atoms can differ, as well as what the series changes. A route has a start and an end. Each is this route's own local minimum, with the reactants or the products side by side, and their lowest form can lie well under it. Against 10 measured activation energies of H₂'s reaction with dangling bonds and of the H's loss, with zero-point terms, HSE06 was 0.35 eV off on average (16% of their size). That missed our marks, but beat predicting no change between like cases. The others' mean misses were: HISS 0.36 eV (17%), r²SCAN 0.39 eV (18%). At the Si and Ge of a channel, its barriers counted from H₂ in the gas were on average 0.33 eV too low (21%), and its energies to free an H atom 0.48 eV too high (18%). Some of the measured barriers count from H₂ dissolved in the oxide, which could move that first error by 0.1 eV (6%) either way. Those are all in Si, SiGe, SiC or SiO₂, and no other material's, passivant's or step's energy was checked."}, {"for": ["75%: a dangling bond on Ge, backed by two Ge and one Si, with Si₀.₂₅Ge₀.₇₅"], "about": "Plane-wave PAW DFT, with waves that fade out about a cutoff of 510 eV and end at 561, the one k-point (¼, ¼, ¼) and 0.01 eV of Gaussian smearing. A learned potential proposed each route, and r²SCAN and HSE06 each relaxed its ends and its elastic band, unless a member's note says otherwise. The other hybrids are single points on HSE06's path, and the other functionals on r²SCAN's. Each member has its own lowest route, so the partner atoms can differ, as well as what the series changes. A route has a start and an end. Each is this route's own local minimum, with the reactants or the products side by side, and their lowest form can lie well under it. Against 10 measured activation energies of H₂'s reaction with dangling bonds and of the H's loss, with zero-point terms, HSE06 was 0.35 eV off on average (16% of their size). That missed our marks, but beat predicting no change between like cases. The others' mean misses were: HISS 0.36 eV (17%), r²SCAN 0.39 eV (18%). At the Si and Ge of a channel, its barriers counted from H₂ in the gas were on average 0.33 eV too low (21%), and its energies to free an H atom 0.48 eV too high (18%). Some of the measured barriers count from H₂ dissolved in the oxide, which could move that first error by 0.1 eV (6%) either way. Those are all in Si, SiGe, SiC or SiO₂, and no other material's, passivant's or step's energy was checked. On SiO₂ on relaxed Si₀.₂₅Ge₀.₇₅(001): The alloy's order has two planes of pure Ge and two of half Ge in turn, which a trend with depth will follow."}], "members": [{"member": "50%: a dangling bond on Ge, backed by two Si and one Ge, with Si₀.₅Ge₀.₅", "HSE06": 0.0, "HISS": 0.0, "r²SCAN": 0.0, "r²SCAN+rVV10": 0.0, "RPBE": 0.0}, {"member": "75%: a dangling bond on Ge, backed by two Ge and one Si, with Si₀.₂₅Ge₀.₇₅", "HSE06": 0.68, "HISS": 0.65, "r²SCAN": 0.67, "r²SCAN+rVV10": 0.67, "RPBE": 0.81}], "agreement": {"margin": 0.05, "all methods": {"on_each_member's_sign": {"agree": 1, "disagree": 0, "too_close_to_tell": 1}, "on_each_pair's_order": {"agree": 1, "disagree": 0}}, "HISS against HSE06": {"on_each_member's_sign": {"agree": 1, "disagree": 0, "too_close_to_tell": 1}, "on_each_pair's_order": {"agree": 1, "disagree": 0}, "mean_difference": -0.015, "mean_absolute_difference_as_percent_of_the_mean_size": 4.4, "mean_absolute_difference_in_changes_between_members_as_percent_of_their_mean_size": 4.4}, "r²SCAN against HSE06": {"on_each_member's_sign": {"agree": 1, "disagree": 0, "too_close_to_tell": 1}, "on_each_pair's_order": {"agree": 1, "disagree": 0}, "mean_difference": -0.005, "mean_absolute_difference_as_percent_of_the_mean_size": 1.5, "mean_absolute_difference_in_changes_between_members_as_percent_of_their_mean_size": 1.5}, "r²SCAN+rVV10 against HSE06": {"on_each_member's_sign": {"agree": 1, "disagree": 0, "too_close_to_tell": 1}, "on_each_pair's_order": {"agree": 1, "disagree": 0}, "mean_difference": -0.005, "mean_absolute_difference_as_percent_of_the_mean_size": 1.5, "mean_absolute_difference_in_changes_between_members_as_percent_of_their_mean_size": 1.5}, "RPBE against HSE06": {"on_each_member's_sign": {"agree": 1, "disagree": 0, "too_close_to_tell": 1}, "on_each_pair's_order": {"agree": 1, "disagree": 0}, "mean_difference": 0.065, "mean_absolute_difference_as_percent_of_the_mean_size": 19.1, "mean_absolute_difference_in_changes_between_members_as_percent_of_their_mean_size": 19.1}}}, {"quantity": "the top's height over the separated reactants, with the site neutral, any molecule in the gas and any carrier at the band edge of the material that each member names, in eV", "methods_and_checks": [{"for": ["50%: a dangling bond on Ge, backed by two Si and one Ge, with Si₀.₅Ge₀.₅"], "about": "Plane-wave PAW DFT, with waves that fade out about a cutoff of 510 eV and end at 561, the one k-point (¼, ¼, ¼) and 0.01 eV of Gaussian smearing. A learned potential proposed each route, and r²SCAN and HSE06 each relaxed its ends and its elastic band, unless a member's note says otherwise. The other hybrids are single points on HSE06's path, and the other functionals on r²SCAN's. Each member has its own lowest route, so the partner atoms can differ, as well as what the series changes. A route has a start and an end. Each is this route's own local minimum, with the reactants or the products side by side, and their lowest form can lie well under it. Against 10 measured activation energies of H₂'s reaction with dangling bonds and of the H's loss, with zero-point terms, HSE06 was 0.35 eV off on average (16% of their size). That missed our marks, but beat predicting no change between like cases. The others' mean misses were: HISS 0.36 eV (17%), r²SCAN 0.39 eV (18%). At the Si and Ge of a channel, its barriers counted from H₂ in the gas were on average 0.33 eV too low (21%), and its energies to free an H atom 0.48 eV too high (18%). Some of the measured barriers count from H₂ dissolved in the oxide, which could move that first error by 0.1 eV (6%) either way. Those are all in Si, SiGe, SiC or SiO₂, and no other material's, passivant's or step's energy was checked."}, {"for": ["75%: a dangling bond on Ge, backed by two Ge and one Si, with Si₀.₂₅Ge₀.₇₅"], "about": "Plane-wave PAW DFT, with waves that fade out about a cutoff of 510 eV and end at 561, the one k-point (¼, ¼, ¼) and 0.01 eV of Gaussian smearing. A learned potential proposed each route, and r²SCAN and HSE06 each relaxed its ends and its elastic band, unless a member's note says otherwise. The other hybrids are single points on HSE06's path, and the other functionals on r²SCAN's. Each member has its own lowest route, so the partner atoms can differ, as well as what the series changes. A route has a start and an end. Each is this route's own local minimum, with the reactants or the products side by side, and their lowest form can lie well under it. Against 10 measured activation energies of H₂'s reaction with dangling bonds and of the H's loss, with zero-point terms, HSE06 was 0.35 eV off on average (16% of their size). That missed our marks, but beat predicting no change between like cases. The others' mean misses were: HISS 0.36 eV (17%), r²SCAN 0.39 eV (18%). At the Si and Ge of a channel, its barriers counted from H₂ in the gas were on average 0.33 eV too low (21%), and its energies to free an H atom 0.48 eV too high (18%). Some of the measured barriers count from H₂ dissolved in the oxide, which could move that first error by 0.1 eV (6%) either way. Those are all in Si, SiGe, SiC or SiO₂, and no other material's, passivant's or step's energy was checked. On SiO₂ on relaxed Si₀.₂₅Ge₀.₇₅(001): The alloy's order has two planes of pure Ge and two of half Ge in turn, which a trend with depth will follow."}], "members": [{"member": "50%: a dangling bond on Ge, backed by two Si and one Ge, with Si₀.₅Ge₀.₅", "HSE06": 2.53, "HISS": 2.77, "r²SCAN": 2.42, "r²SCAN+rVV10": 2.3, "RPBE": 2.53}, {"member": "75%: a dangling bond on Ge, backed by two Ge and one Si, with Si₀.₂₅Ge₀.₇₅", "HSE06": 3.03, "HISS": 3.22, "r²SCAN": 2.92, "r²SCAN+rVV10": 2.81, "RPBE": 3.07}], "agreement": {"margin": 0.05, "all methods": {"on_each_member's_sign": {"agree": 2, "disagree": 0}, "on_each_pair's_order": {"agree": 1, "disagree": 0}}, "HISS against HSE06": {"on_each_member's_sign": {"agree": 2, "disagree": 0}, "on_each_pair's_order": {"agree": 1, "disagree": 0}, "mean_difference": 0.215, "mean_absolute_difference_as_percent_of_the_mean_size": 7.7, "mean_absolute_difference_in_changes_between_members_as_percent_of_their_mean_size": 10.0}, "r²SCAN against HSE06": {"on_each_member's_sign": {"agree": 2, "disagree": 0}, "on_each_pair's_order": {"agree": 1, "disagree": 0}, "mean_difference": -0.11, "mean_absolute_difference_as_percent_of_the_mean_size": 4.0, "mean_absolute_difference_in_changes_between_members_as_percent_of_their_mean_size": 0.0}, "r²SCAN+rVV10 against HSE06": {"on_each_member's_sign": {"agree": 2, "disagree": 0}, "on_each_pair's_order": {"agree": 1, "disagree": 0}, "mean_difference": -0.225, "mean_absolute_difference_as_percent_of_the_mean_size": 8.1, "mean_absolute_difference_in_changes_between_members_as_percent_of_their_mean_size": 2.0}, "RPBE against HSE06": {"on_each_member's_sign": {"agree": 2, "disagree": 0}, "on_each_pair's_order": {"agree": 1, "disagree": 0}, "mean_difference": 0.02, "mean_absolute_difference_as_percent_of_the_mean_size": 0.7, "mean_absolute_difference_in_changes_between_members_as_percent_of_their_mean_size": 8.0}}}]}